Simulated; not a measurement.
{"formula": "La2RuCu", "space_group": "Amm2", "property": "orbital make-up of the electronic states", "method": {"name": "r²SCAN, with Löwdin's projections of the states", "program": "our DFT code", "known_error": "In our tests on 61 crystals, our DFT code and VASP agreed within 0.05 eV on a centre and 1 point on a share nine times in ten, but another choice of orbitals often changes a share by 10 to 60% of itself, and typically moves a centre by 0.1 eV, or by 0.3 for an early metal's d and 0.7 for a metal's p."}, "notes": ["Our DFT code projects the states on free atoms' orbitals, made orthogonal by Löwdin's method, and our own script averages over energy, so counts and shares are approximate.", "A shell's centre is the mean energy of the middle 80% of its filled states, over all its element's atoms, and its marks are the means around their 10% and 90% points. Its count includes its share of the bonds, so a formally empty shell has one too.", "Energies are from the Fermi level, and states are counted down to −12 eV, or −17 for La 5d. A shell may have gaps between its marks, so its centre is a mean and needn't be a level. Weight in a distant band can pull a mark far out, and the centre too.", "Densities of states are of both spins, and are converged to about 5%, except beside narrow peaks and in dips. Those at the Fermi level are averaged over about 0.1 eV, so beside a steep edge they take in its tail.", "The rest of the states lies in shells that aren't named, such as most elements' outer s, or in no orbital, as between the atoms. Most metals' empty p shells aren't projected on, so their neighbours' counts and shares take in part of that weight.", "The d shell of La is wide enough to take in part of the neighbours' states, so its weight in the filled states and at the Fermi level can be too high.", "The f shell of La is empty in the free atom, so its count is mixed in from other states, and its weight in the filled states and at the Fermi level depends much on the projection."], "caution": "The crystal's structure or ground state is in some doubt; see the notes after the results.", "values": {"filled_shells": {"La 5d": {"electrons_per_atom": 2.2, "centre_eV": -1.97, "lower_mark_eV": -3.9, "upper_mark_eV": -0.5}, "La 4f": {"electrons_per_atom": 0.2, "centre_eV": -1.49, "lower_mark_eV": -3.4, "upper_mark_eV": -0.3}, "Ru 4d": {"electrons_per_atom": 7.5, "centre_eV": -1.6, "lower_mark_eV": -3.0, "upper_mark_eV": -0.8}, "Cu 3d": {"electrons_per_atom": 9.7, "centre_eV": -3.38, "lower_mark_eV": -3.6, "upper_mark_eV": -2.5}}, "states_at_the_fermi_level_per_eV_per_atom": 0.67, "mean_states_per_eV_per_atom_in_ranges_from_the_fermi_level": {"−1.5 to 0 eV": 1.04, "−0.3 to 0 eV": 0.58, "0 to 0.3 eV": 0.84, "0 to 1.5 eV": 0.96}, "shares_at_the_fermi_level_percent": {"La 5d": 54, "Ru 4d": 18, "La 4f": 6, "Cu 3d": 2, "the rest": 21}, "states_at_the_fermi_level_per_eV_per_atom_of_its_element": {"La 5d": 0.71, "La 4f": 0.075, "Ru 4d": 0.47, "Cu 3d": 0.057}}, "structure": {"cell": {"a": 4.378, "b": 4.052, "c": 10.732}, "sites": [["La", "2a", 0, 0, 0], ["La", "2b", 0.5, 0, 0.2773], ["Ru", "2a", 0, 0, 0.721], ["Cu", "2b", 0.5, 0, 0.5723]], "relaxed_in": "r²SCAN", "starting_structure": "a calculated one from the Alexandria database"}, "ground_state": {"method": "r²SCAN", "program": "our DFT code", "energy_above_hull_meV_per_atom": 64, "magnetic_order": "none"}, "notes_on_the_results": {"notes": ["Within 1.5 eV of the Fermi level the density of states, per eV and atom and averaged over about 0.1 eV, is highest (1.75) at −1.20 eV. It stays above half of that from −2.28 to −0.68 eV, which reaches beyond those 1.5 eV. Within 1.5 eV of the Fermi level it is lowest (0.40) at −0.40 eV.", "The remaining notes are on the crystal's structure and ground state.", "Started from a learned potential's guess instead, DFT relaxes the crystal into another form, with space group Amm2 and 23.97 Å³ per atom, which is 5 meV per atom lower.", "Another structure of this formula, one from OQMD in space group P2_1/m, lies 44 meV per atom below the crystal."]}, "run_times": {"this_property": ["Our DFT code, r²SCAN single point with density of states (4 atoms, 648 k-points, 4,335-point k-mesh for the density of states): 13 s on 16 vCPUs (AMD EPYC)."]}}